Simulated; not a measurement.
{"formula": "Be2SnSiAs4", "space_group": "I-4", "property": "point defect", "of": {"defect": "interstitial H"}, "method": {"name": "HSE06 supercell at one k-point, with the atoms held where r²SCAN left them after a search in PBEsol, and corrected for its size", "program": "VASP 6.6.1, with our DFT code for the band gap and the permittivities, our DFT code for the step to the valence-band top, and pydefect 0.10.1 for the correction", "known_error": "Hydrogen's levels were 0.09 eV from measured ones on average in eight semiconductors. Any check of this hybrid's levels against measurement, here or in the notes, used r²SCAN's step from the supercell's highest filled level to the valence-band top. None was repeated with the hybrid's own step, which is used here. That step is calculated in our DFT code, and is taken to be the same in VASP."}, "notes": ["Charges from +1 to −1 were calculated, in a supercell of 48 atoms whose images lie 10.2 Å apart. There, at one mean-value k-point, away from Γ, VASP relaxed ten defect structures with PBEsol, and then, with r²SCAN, the best at each charge that the defect held. A relaxation stops, often at its first step in the second functional, once it is predicted to gain under 4 meV more in the first or 8 meV in the second, and that gain is counted. One that runs out of steps may have up to 50 meV left. The size correction (after Kumagai and Oba) uses a static permittivity of 12.0 to 12.1 by axis.", "Only its likeliest places were calculated, so a lower one may have been missed. Only the nearest neighbours are listed, so longer bonds may be left out.", "The remaining notes are on the crystal's structure and ground state.", "With spin–orbit coupling a gap in r²SCAN is usually too narrow, so it needn't be nearer the real one than the gap without."], "values": {"host_band_gap_eV": 1.31, "stable_charges": [1, -1], "transition_levels": [{"charges": "+1/-1", "above_valence_band_eV": 0.76, "below_conduction_band_eV": 0.55}]}, "structure": {"cell": {"a": 5.475, "c": 10.974}, "sites": [["Be", "2a", 0, 0, 0], ["Be", "2c", 0, 0.5, 0.25], ["Sn", "2b", 0, 0, 0.5], ["Si", "2d", 0, 0.5, 0.75], ["As", "8g", 0.2164, 0.23, 0.1322]], "relaxed_in": "r²SCAN", "starting_structure": "a calculated one from the Open Quantum Materials Database"}, "ground_state": {"method": "r²SCAN", "program": "our DFT code", "energy_above_hull_meV_per_atom": 14, "magnetic_order": "none"}, "notes_on_the_results": {"notes": ["VASP then ran HSE06 on three of the defect's structures and on the perfect cell, with the atoms held. Those are the states that were stable in r²SCAN or might become so, and the hybrid hasn't tested any other charge. The valence-band top is the perfect cell's highest level, moved by HSE06's own step from its k-point to the true top, and the gap of 1.3 eV is HSE06's by our DFT code. These values leave out spin–orbit coupling, which narrows the ground state's gap by 0.10 eV. The step from the perfect cell's highest filled level to the valence-band top is 0.60 eV, by two HSE06 runs in our DFT code on r²SCAN's structures: the perfect supercell at its one k-point, and the crystal's own cell on a k-mesh. Having only one k-point shifts that level, usually downwards through the exact exchange, and counting the step from it cancels that error.", "As the Fermi level rises through the gap, the defect's charge goes from +1 to −1. (+1/−1) lies 0.76 eV above the valence-band top and 0.55 eV below the conduction-band bottom. It takes more than one electron at once (negative U), and there the charge 0 lies 0.52 eV higher by a hydrogen-like estimate.", "Counting from the valence-band top, the study from r²SCAN's energies, in the same gap, has (+1/−1) at 0.73 eV.", "At a charge of +1, it has 1 As at 1.55 Å and 1 Be at 1.68 Å. At a charge of −1, it has 1 Si at 1.53 Å.", "The remaining notes are on the crystal's structure and ground state.", "At its size, the gap in r²SCAN is typically 20 to 40% too narrow, by our tests, and can be under half the real one."]}, "run_times": {"this_property": ["Our DFT code, r²SCAN single point (8 atoms, 75 k-points): 7 s on 4 vCPUs (AMD EPYC).", "Our DFT code, HSE06 single point with band energies (8 atoms, 5×5×5 k-mesh, bands at 4 k-points): 92 s on 16 vCPUs (AMD EPYC).", "Our DFT code, r²SCAN single point with band energies (8 atoms, 128 k-points, bands at 4 k-points): 9 s on 4 vCPUs (AMD EPYC).", "Our DFT code, r²SCAN DFPT Γ-point phonons, permittivity and Born charges with their ground state (8 atoms, 128 k-points, 432-point k-mesh for the density and further k-points of its own for the field's response): 82 s on 16 vCPUs (AMD EPYC).", "pydefect, finite-size charge corrections, 12 runs: 2 s each on 4 vCPUs (Intel Xeon), summing to 24 s.", "Our DFT code, HSE06 single point of the perfect supercell for the step to the valence-band top (48 atoms, 1 k-point): 8 s on 16 vCPUs (Intel Xeon).", "Our DFT code, HSE06 single point with band edges for the step to the valence-band top (8 atoms, 125 k-points): 8 s on 16 vCPUs (Intel Xeon).", "Its runs, timed or not, include those on the perfect crystal, and the semilocal search for the defect's structures."]}}